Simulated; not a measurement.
{"formula": "Fe2B2O5", "space_group": "P1", "property": "Bader charges", "method": {"name": "r²SCAN+U (U = 2.5 eV on Fe), with Bader's analysis of the density", "program": "our DFT code", "known_error": "In our tests on over 100 crystals, our DFT code's and VASP's mean charges of an element differed by 0.01 e in the median, and by about 0.3 e at most, in perchlorates, where our DFT code's match a calculation with all the electrons."}, "notes": ["Sites are numbered by element in the order of the structure's list, and are given only where an element's atoms differ by 0.05 e or more.", "A Bader charge is not an oxidation state: in a salt it's usually smaller, and in an alloy it also counts how the atoms share the space.", "Our own script averages the atoms' charges, and gives any maximum of the density on a bond between two like atoms of a non-metal or metalloid to those atoms.", "The remaining notes are on the crystal's structure and ground state.", "In our tests on oxides, the gap in r²SCAN with a U missed measured ones by 0.5 eV on average, and was about as often too wide as too narrow.", "r²SCAN+U can choose the wrong magnetic order, or give one to a crystal that really has none."], "caution": "The crystal's structure or ground state is in some doubt; see the notes after the results.", "structure": {"cell": {"a": 3.167, "b": 4.977, "c": 6.44, "alpha": 68.79, "beta": 88.47, "gamma": 87.11}, "sites": [["Fe", "1a", 0, 0, 0], ["Fe", "1a", 0.4931, 0.51, 0.5945], ["B", "1a", 0.558, 0.4456, 0.1095], ["B", "1a", 0.9189, 0.0803, 0.4948], ["O", "1a", 0.0187, 0.1856, 0.6559], ["O", "1a", 0.4934, 0.7322, 0.0585], ["O", "1a", 0.5135, 0.3115, 0.9616], ["O", "1a", 0.6744, 0.2909, 0.3295], ["O", "1a", 1.0033, 0.8119, 0.4934]], "relaxed_in": "r²SCAN+U (U = 2.5 eV on Fe)", "starting_structure": "a calculated one from the Alexandria database"}, "values": {"mean_charges_e": {"Fe": 1.51, "B": 2.43, "O": -1.57}, "charges_of_unlike_sites_e": {"O1": -1.55, "O2": -1.55, "O3": -1.56, "O4": -1.66, "O5": -1.56}, "mean_basin_volumes_Å3": {"Fe": 10.6, "B": 1.5, "O": 14.1}}, "ground_state": {"method": "r²SCAN+U", "program": "our DFT code", "energy_above_hull_meV_per_atom": 65, "magnetic_order": "antiferromagnetic"}, "notes_on_the_results": {"notes": ["The remaining notes are on the crystal's structure and ground state.", "Another structure of this formula, one from the Materials Project in space group P-1, lies 57 meV per atom below the crystal.", "The lowest calculated mixture of competing phases rests on the fitted energy of Fe, with which that metal's compounds are usually off by 0.1 eV for each of its atoms, and seldom by over 0.3. Alloys and other metal-rich compounds of Fe are left out in r²SCAN+U, and one of them might lower the mixture."]}, "run_times": {"this_property": ["Our DFT code, r²SCAN+U single point with Bader charges (18 atoms, 220 k-points, spin-polarised): 54 s on 16 vCPUs (AMD EPYC)."]}}